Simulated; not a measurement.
{"formula": "C6H5IO", "space_group": "P2_1/c", "property": "band gap under pressure", "method": {"name": "r²SCAN+rVV10, from cells of slightly less and more volume with the shape and atoms relaxed, at 0 K", "program": "dft", "known_error": "In our tests of r²SCAN on nine mostly stiff crystals without moments, the gap's dE/d ln V was on average 1.0 eV from the measured one and its dE/dP 7 meV per GPa, though a soft crystal's error per GPa can be many times that."}, "notes": ["Its molecules, chains or layers are only weakly bound to one another, so the modulus, and any slope per GPa, is rough.", "The slopes leave out spin–orbit coupling, which can change them.", "The remaining notes are on the crystal's structure and ground state.", "The gap in r²SCAN+rVV10 is typically 20 to 30% too narrow, by our tests."], "caution": "Some of these results are doubtful; see the notes after them.", "structure": {"cell": {"a": 14.204, "b": 5.72, "c": 7.291, "beta": 100.33}, "sites": [["C", "4e", 0.1153, 0.1031, 0.365], ["C", "4e", 0.1172, 0.6143, 0.9515], ["C", "4e", 0.2005, 0.2163, 0.3517], ["C", "4e", 0.2042, 0.7208, 0.023], ["C", "4e", 0.2881, 0.1131, 0.4241], ["C", "4e", 0.2885, 0.6055, 1.0073], ["H", "4e", 0.0474, 0.1846, 0.3082], ["H", "4e", 0.0511, 0.7023, 0.9643], ["H", "4e", 0.2001, 0.1146, 0.7845], ["H", "4e", 0.2058, 0.6101, 0.5902], ["H", "4e", 0.3535, 0.2059, 0.4131], ["O", "4e", 0.4093, 0.5676, 0.3566], ["I", "4e", 0.4202, 0.7298, 0.6075]], "relaxed_in": "r²SCAN+rVV10", "starting_structure": "a measured one from the Crystallography Open Database"}, "values": {"gap_slope_with_pressure_meV_per_GPa": 9.4, "gap_slope_with_log_volume_eV": -0.15, "least_direct_gap_slope_with_log_volume_eV": -1.59, "hydrostatic_bulk_modulus_GPa": 16.4}, "ground_state": {"method": "r²SCAN+rVV10", "program": "dft", "energy_above_hull_meV_per_atom": 383, "band_gap_eV": 2.44, "band_gap_with_spin_orbit_eV": 2.44, "magnetic_order": "none"}, "notes_on_the_results": {"notes": ["With 2% less and more volume (steps of 0.02 in ln V), and the shape and atoms relaxed, the pressure changes by +0.36 and −0.29 GPa, which is a bulk modulus of 16.4 GPa. Each 1% of volume changes a by 0.33%, b by 0.54% and c by 0.13%, and the angles too.", "The r²SCAN+rVV10 gap changes by +4 meV when squeezed and by −3 meV when stretched, so dE/d ln V is −0.15 eV and dE/dP is 9.4 meV per GPa.", "The least direct gap changes by +33 meV when squeezed and by −30 meV when stretched, so its dE/d ln V is −1.59 eV and its dE/dP is 96.9 meV per GPa.", "Its elastic constants didn't settle whether the structure is mechanically stable, and these results are for it with its symmetry kept.", "A slope of under 1 eV in the volume is within the method's error, so even its sign is unsure.", "The remaining notes are on the crystal's structure and ground state.", "Another structure of this formula, a measured one (COD 4508672) in space group P2_12_12_1, made of separate C₆H₅OI molecules, lies 172 meV per atom below the crystal."]}, "run_times": {"this_property": ["r²SCAN+rVV10 relaxation in a fixed cell, 7 runs (52 atoms, 64 k-points): from 37 s (1 step) to 2.1 min (8 steps) on 16 vCPUs (Intel Xeon), summing to 8.8 min.", "r²SCAN+rVV10 single point with band energies, 3 runs (52 atoms, 18 k-points, bands at 36 k-points): 18 to 30 s each on 16 vCPUs (Intel Xeon), summing to 74 s.", "Together these used 2.7 vCPU-hours."]}}